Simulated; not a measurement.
{"material": "amorphous Hf₅₄Ta₂₈La₁₈ oxide", "family": "amorphous high-κ oxides", "design": {"base": "Hf", "second": "La", "second_percent": 18, "third": "Ta", "third_percent": 28, "fourth": null, "fourth_percent": 0, "nitrogen": 0}, "nominal_atomic_percent": {"Hf": 17.7, "La": 5.9, "O": 67.21, "Ta": 9.18}, "method": "The learned potential PET-MAD-S 1.6 cooled 6 melts of about 102 atoms (starting temperature 4200 to 4500 K) at 92 to 99 K/ps, with its pressure corrected to DFT's, to 45% of their starting temperature, and then to 300 K in a few ps. r²SCAN+rVV10 then relaxed each glass's atoms and volume at 0 K. Springs kept the hot anions from pairing. So fast a quench leaves more disorder than a real glass has, and the composition may really crystallise or unmix. VASP then calculated the cells in r²SCAN+rVV10 at one k-point, without spin. A cell counts as relaxed if no force is over 0.15 eV/Å. A learned potential proposes how the ions follow a strain or a field, and directions in which it slides are pinned. That can leave one cell's modulus a fifth too high. The moduli are Voigt's averages, an upper bound. Neighbours are counted within 1.32 times the cation's usual distance to its three nearest anions, and their means are over the cations. The mean bond length averages each kind of bond's median. The formation energy is from the elements' crystals and molecules, whose runs had their own cutoff and k-meshes, with no correction. The electrons' responses are plain r²SCAN's. The spectrum is of independent electrons on a finer mesh, with the empty bands raised by HSE06's shift. Tauc's line is fitted where α is 30,000 to 200,000 per cm, and no gap is given where it ends well below the cells' lowest transitions. The index is at 633 nm, from ε∞ in a finite field, with that spectrum's dispersion.", "check_against_measurements": {"summary": "Against measurements on dense films and bulk glasses of oxides and oxynitrides, this method's mean error, and its root-mean-square error in a change, were: density 1% low and 5% (45 cases); Young's modulus 18% low and 21% (29 cases); index 1% high and 3% (34 cases); dielectric constant κ 3% low and 37% (76 cases); Tauc gap 13% low and 23% (31 cases, and 1 with no value). Over amorphous materials of all sorts, they were 1% high and 2% for 50 bond lengths, and 1% high and 13% for 53 coordination numbers. No formation energy or thermal conductivity was compared.", "properties": {"density": {"bar": "met", "least_change_taken_as_resolved": "12%"}, "Young's modulus": {"bar": "missed, with an error in a change of 21% (23% among films), against a bar of 11% and 64% for predicting no change", "least_change_taken_as_resolved": "26%"}, "refractive index": {"bar": "missed, with an error in a change of 4.1% among films, against a bar of 3.5% and 19% for predicting no change", "least_change_taken_as_resolved": "7%"}, "dielectric constant κ": {"bar": "missed, with an error in a change of 37% (45% among films), against a bar of 15% and 90% for predicting no change", "least_change_taken_as_resolved": "57%"}, "Tauc gap": {"bar": "missed, with an error in a change of 23%, against a bar of 9% and 39% for predicting no change", "least_change_taken_as_resolved": "26%"}, "mean bond length": {"bar": "missed, with an error in a change of 2.7% among films, against a bar of 2% and 22% for predicting no change", "least_change_taken_as_resolved": "4%"}, "mean coordination number": {"bar": "missed, with an error in a change of 13% (15% among films), against a bar of 10% and 69% for predicting no change", "least_change_taken_as_resolved": "17%"}}}, "density_g_per_cm3": {"mean": 8.449, "standard_error": 0.094, "cells": 6}, "youngs_modulus_gpa": {"mean": 118.805, "standard_error": 3.546, "cells": 6}, "refractive_index": {"mean": 2.087, "standard_error": 0.019, "cells": 4}, "static_dielectric_constant": {"mean": 19.93, "standard_error": 0.772, "cells": 4}, "tauc_gap_ev": {"mean": 5.045, "standard_error": 0.063, "cells": 4}, "mean_coordination": {"mean": 6.45, "standard_error": 0.037, "cells": 6}, "mean_bond_length_angstrom": {"mean": 2.166, "standard_error": 0.002, "cells": 6}, "formation_energy_ev_per_atom": {"mean": -3.546, "standard_error": 0.01, "cells": 6}, "reuss_lower_bound_on_youngs_modulus_gpa": 105.125, "neighbours": {"Hf": {"O": {"number": 6.315, "median_distance_angstrom": 2.11}}, "La": {"O": {"number": 7.833, "median_distance_angstrom": 2.518}}, "O": {"Hf": {"number": 1.663, "median_distance_angstrom": 2.11}, "La": {"number": 0.688, "median_distance_angstrom": 2.518}, "Ta": {"number": 0.795, "median_distance_angstrom": 1.98}}, "Ta": {"O": {"number": 5.821, "median_distance_angstrom": 1.98}}}, "spectrum": {"note": "Near and below the gap it includes the defect states that so fast a quench leaves.", "photon_energy_ev": [4.0, 4.5, 5.0, 5.5, 6.0, 6.5, 7.0, 7.5, 8.0], "epsilon_2": [0.0, 0.0, 0.036, 0.326, 1.288, 2.722, 4.031, 4.833, 5.022]}, "notes_on_the_results": {"remarks": ["HSE06's highest filled and lowest empty levels at Γ, which may be a defect's, lie 5.16, 4.30, 4.98, 4.86 eV apart in the cells. It puts the six levels on each side of the gap 1.10 eV further apart, on average, than r²SCAN does.", "Tauc's line is fitted to the cells' mean r²SCAN spectrum of independent electrons, raised by that much, where α is 30,000 to 200,000 cm⁻¹. α first reaches 10,000 cm⁻¹ at 5.20 eV and 100,000 cm⁻¹ at 5.85 eV.", "The cells' own indices are 2.035, 2.083, 2.117, 2.111, and those cells' mean density is 8.425 g/cm³."]}, "run_times": ["melt and quench on the learned potential PET-MAD-S 1.6 (with VASP's single points, to correct its pressure), 6 runs (97 to 104 atoms): 7,026 to 10,191 s each on 4 vCPUs (AMD EPYC, Intel Xeon).", "r²SCAN+rVV10 relaxation in VASP, 6 runs (97 to 104 atoms): 669 to 2,925 s each on 16 vCPUs (AMD EPYC, Intel Xeon).", "r²SCAN response to a field in VASP, 4 runs (97 to 104 atoms): 3,132 to 4,641 s each on 16 vCPUs (AMD EPYC).", "r²SCAN+rVV10 force constants in VASP, 4 runs (97 to 104 atoms): 1,076 to 1,495 s each on 16 vCPUs (AMD EPYC, Intel Xeon).", "r²SCAN+rVV10 elastic constants in VASP, 6 runs (97 to 104 atoms): 1,672 to 3,074 s each on 16 vCPUs (AMD EPYC).", "HSE06 levels in VASP, 4 runs (97 to 104 atoms): 439 to 630 s each on 16 vCPUs (AMD EPYC, Intel Xeon).", "r²SCAN optical spectrum in VASP, 4 runs (97 to 104 atoms): 1,072 to 1,415 s each on 16 vCPUs (AMD EPYC)."]}